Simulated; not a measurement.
{"formula": "GdCoC2", "space_group": "Amm2", "property": "plasma frequency and Fermi velocity", "method": {"name": "r²SCAN", "program": "The DFT code and BoltzTraP2 26.3.1", "known_error": "In our tests on 28 metals, its plasma frequencies missed the measured ones by 13% in the median and were mostly too high, most of all in the magnets Fe and FeSn, at 1.7 and 2.6 times the measured."}, "notes": ["BoltzTraP2 interpolated the bands from 640 irreducible k-points. The sums over the Fermi surface are at 300 K, without spin–orbit coupling. The plasma frequency is Drude's, unscreened. All electrons are taken to have one mean free path λ, which isn't calculated. Correlations that make electrons heavier are left out.", "These are the figures of the magnetic order that is given, and can change much with that order.", "The remaining notes are on the crystal's structure and ground state.", "The crystal lies 14 meV per atom above another structure of this formula, one built by analogy with a form of SmCoC₂, in space group Cc.", "A real form can lie above another if it is made at high pressure or temperature. DFT can also misrank two forms, as r²SCAN puts rutile above anatase, and hcp Co above bcc.", "r²SCAN puts the magnetic metals Cr, Fe and Co too low in energy beside many of their compounds, so one that has been made can seem unstable, most of all where that element is among its competing phases.", "r²SCAN can choose the wrong magnetic order in a metal."], "caution": "The crystal's structure or ground state is in some doubt; see the notes after the results.", "structure": {"cell": {"a": 3.645, "b": 4.481, "c": 5.994}, "sites": [["Gd", "2a", 0, 0, 0], ["Co", "2b", 0.5, 0, 0.3851], ["C", "4e", 0.5, 0.1534, 0.6924]], "relaxed_in": "r²SCAN", "starting_structure": "a calculated one from the Materials Project"}, "values": {"plasma_frequency_eV": 1.97, "rms_fermi_velocity_1e5_m_per_s": 2.39, "resistivity_times_mean_free_path_1e-16_ohm_m2": 32.9, "lowest_plasma_frequency_eV": 1.84, "highest_plasma_frequency_eV": 2.14, "resistivity_times_mean_free_path_along_best_axis_1e-16_ohm_m2": 26.5, "resistivity_times_mean_free_path_along_worst_axis_1e-16_ohm_m2": 37.5, "spin_polarisation_of_current_percent": 55}, "ground_state": {"method": "r²SCAN", "program": "dft", "energy_above_hull_meV_per_atom": 14, "magnetic_order": "ferromagnetic", "kind_of_order_is_decided_in_this_method": false}, "notes_on_the_results": {"notes": ["The plasma frequency is 2.14 eV along a, 1.91 along c and 1.84 along b, with a root mean square of 1.97.", "The resistivity times λ is 26.5 × 10⁻¹⁶ Ω m² along a, 37.1 along c and 37.5 along b, with a harmonic mean of 32.9.", "The mean plasma frequency is 1.73 eV for the majority spin and 0.93 eV for the minority spin, which add in squares. In these sums the two spins have 0.21 and 0.11 states per eV and atom, with root-mean-square velocities of 2.58 and 1.96 × 10⁵ m/s. With one relaxation time, the current's spin polarisation is 55%, in favour of the majority spin.", "The remaining notes are on the crystal's structure and ground state.", "The magnetic order is undecided, since the lowest states are too close to rank with confidence."]}, "run_times": {"this_property": ["r²SCAN single point with band energies, 3 runs (4 atoms, 4,320 k-points, spin-polarised): from 22 s (bands at 320 k-points) to 29 s (bands at 256 k-points) on 16 vCPUs (AMD EPYC), summing to 79 s.", "BoltzTraP2, band interpolation and Boltzmann transport, 2 runs (4 atoms, 4 bands): 4 s (256 irreducible k-points) and 5 s (640 irreducible k-points) on 4 vCPUs (AMD EPYC).", "Together these used 22 vCPU-minutes."]}}